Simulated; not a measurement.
{"film": "amorphous TiSi₂O₆", "guest": "W", "charge": "0", "method": "Plane-wave PAW DFT in our DFT code, at Γ, in fixed periodic cells with one added atom of the guest. Many starts were proposed by a learned potential, and r²SCAN found every structure here, with a cutoff of 330 eV, coarse grids and a held total spin. Energies are single points at those structures, with a free spin and the program's search for lower electronic states, in r²SCAN, r²SCAN+rVV10 and PBEsol at 570 eV, and in HSE06 and DD-PBE0 at 510 eV. (The cutoffs are smooth, and the program's warnings quote their upper ends, 10% higher.) Another method may prefer another site, spin or path than r²SCAN's. DD-PBE0 is PBE0 with 1/ε∞ of exact exchange, here 0.37. A full shell with a wide gap was tested for a magnetic state only in r²SCAN. There is no spin–orbit coupling, and no thermal or zero-point term. A cell's highest filled and lowest empty Kohn–Sham levels are given where they lie at the guest, shifted for its images, which can put them outside the gap.", "cells": "The film is modelled by 5 periodic cells, with no surface, which were chosen from 8 for a low energy and a wide gap. They were quenched from the melt, with springs to keep hot anions from pairing: 3 by the learned potential NEP89, under 1 GPa, at a median of about 10 K/ps and 2 by the learned potential PET-MAD-S 1.6 at a median of about 300 K/ps. The learned potential PET-MAD-S 1.6 then annealed each briefly and kept whichever of 210 or more local disturbances lowered it, and r²SCAN+rVV10 relaxed it to zero stress. This record uses 2 of them.", "check_against_measurements": "This film and charge haven't been checked. In the method's main check, which it missed, singly charged ions' barriers in SiO₂ and As₂Se₃ were about a quarter too low. Six looser comparisons were from 56% too low to 31% too high, and four disputed or doubtful measurements were missed by factors of 2 to 9.", "known_errors": "Cells' barriers scatter by a median 21% of their mean. A missed chain leaves a barrier too high, and a missed site too low. Searched twice as hard from another seed, 11 barriers under 2.8 eV moved by a mean of 7% (37% at worst). Higher ones are usually too high: 11 moved by a mean of 12% (39% at worst), mostly downwards. The RPA, at r²SCAN's structures, differed from 113 full shells' barriers by a mean of 4%, and VASP's r²SCAN from 14 barriers by 1%. In cells four times as large, 9 barriers at charge +1 moved by a mean of 1.4%, and 3 other saddles weren't found again. Real films have rarer and deeper traps, and other defects, than a few small cells do.", "film_alone": {"atoms_in_a_cell": {"O": 72, "Si": 24, "Ti": 12}, "density_g_per_cm3": 2.47, "r²SCAN_permittivity_at_Γ_as_a_median_of_three_cells": {"static": 5.7, "optical": 2.7}, "gap_at_Γ_eV": {"r²SCAN": 3.78, "r²SCAN+rVV10": 3.78, "PBEsol": 3.38, "HSE06": 5.08, "DD-PBE0": 7.1}}, "definitions": "A cell's barrier is the highest top on the lowest chain of hops found that takes the guest from its lowest site to a site at least 10 Å away, and counts from the lowest site. The search, in r²SCAN, pulled the guest from the low sites in many directions, ran elastic bands between some of them, converged the saddles that mattered, and relaxed to both sides of each. The other methods were run only at the first site and r²SCAN's one or two highest tops, so they can miss their own highest. It's that atom's own barrier, with no field and no other defect. The charge is the whole cell's, and the barrier has no correction for its images. The film's strain energy is that of its atoms as they stand, with the guest taken away, over the untouched film. Its lasting change compares the last site with the first, each emptied and relaxed. Two of the film's atoms count as bonded up to 0.33 Å over their covalent radii's sum, unless both are Si, Ge, B or P and they share two or more N, O or C neighbours. A bond is listed as broken or made only if their distance also changes by over 0.5 Å, and a metal's contacts with metals, Si or Ge aren't listed.", "this_charge's_mean_energy_over_the_stablest_at_mid-gap_eV": {"r²SCAN": 1.74, "HSE06": 1.87}, "mean_barrier_eV": {"r²SCAN": 4.08, "r²SCAN+rVV10": 4.01, "PBEsol": 4.08, "HSE06": 4.3, "DD-PBE0": 4.33}, "methods_spread_percent_of_r²SCAN's": 8, "methods_agree_on_the_cells'_order": true, "rates": {"about": "log₁₀ of the rate a second of such a move, from each method's mean barrier, with an assumed prefactor of 10¹³ a second, no field, and the film and the charge unchanged. An error of 0.2 eV is 1.5 powers of ten at 400 °C.", "100 °C": {"r²SCAN": -42.1, "r²SCAN+rVV10": -41.2, "PBEsol": -42.1, "HSE06": -45.1, "DD-PBE0": -45.5, "r²SCAN's_slowest_and_fastest_cells": [-55.9, -28.3]}, "400 °C": {"r²SCAN": -17.5, "r²SCAN+rVV10": -17.0, "PBEsol": -17.5, "HSE06": -19.2, "DD-PBE0": -19.4, "r²SCAN's_slowest_and_fastest_cells": [-25.2, -9.9]}}, "by_cell": {"cell 1": {"search": "6 paths that a learned potential proposed, 235 pulls (6 of them drawing together atoms of the film that had lost a bond) and 18 bands met 233 sites and 30 converged saddles, in 14,434 force calls, of which the last 8,032 gained little or nothing.", "barrier_eV": {"r²SCAN": 5.1, "r²SCAN+rVV10": 4.99, "PBEsol": 4.96, "HSE06": 5.35, "DD-PBE0": 5.51}, "r²SCAN": {"lowest_site": {"film's_bonds_changed": {"broken": {"Si–O": 1, "Ti–O": 2}, "made": {"Ti–O": 3}}, "neighbours_Å": "O 1.95, O 1.98, O 2.04, O 2.09, O 2.12, O 2.15, Ti 2.54, Ti 2.58", "guest's_Bader_charge_e": 2.06, "cell's_moment_μB": 2.0, "guest's_Hirshfeld_moment_μB": 0.56, "film's_strain_energy_eV": 5.11, "atoms_within_3.6_Å_of_the_guest_xyz": "O -1.92 -0.30 0.15; O 0.14 -0.70 1.84; O -0.08 0.44 -1.99; O 0.12 -2.01 -0.56; O -0.18 1.93 0.86; O 2.14 0.14 0.06; Ti 1.79 -1.76 0.39; Ti -0.15 2.32 -1.11; O -1.99 2.41 -1.21; Ti -0.25 0.13 3.37; Si 0.66 2.70 2.00; Ti -3.20 0.08 1.25; Ti -1.07 -2.97 -1.53; Si 3.36 0.79 -0.83"}, "highest_top": {"distance_from_the_lowest_site_Å": 7.8, "film's_bonds_changed_since_then": {"broken": {"Ti–O": 2}, "made": {"Ti–O": 7}}, "neighbours_Å": "O 1.99, O 2.01, O 2.04, O 2.20, Ti 2.60, O 2.76", "guest's_Bader_charge_e": 1.54, "cell's_moment_μB": 2.0, "guest's_Hirshfeld_moment_μB": 1.09, "lowest_empty_level": {"over_the_film's_valence_edge_eV": 3.01, "share_on_the_guest": 0.32}, "film's_strain_energy_eV": 7.48, "atoms_within_3.6_Å_of_the_guest_xyz": "O -0.99 -1.72 0.16; O 1.07 1.23 -1.18; O 1.82 -0.34 0.86; O -1.97 0.68 -0.73; Ti 0.94 -2.35 0.61; O 1.41 -1.84 -1.51; Ti 1.05 -0.28 -2.54; Si -2.04 0.38 -2.38; Si -3.06 0.81 0.62; O 0.55 -2.14 2.41; Si 2.81 0.85 1.46; O -2.36 1.47 1.88; Si 2.18 2.42 -0.89; Si -2.57 -2.15 0.61; O -0.76 1.09 -3.15; O -1.91 -1.20 -2.68; O -3.31 -0.74 0.99"}, "hops": [{"top_eV": 3.44, "top_is": "the highest point of a pull or a band, as no saddle converged", "neighbours_at_the_top_Å": "O 1.77, O 1.97, O 2.06, O 2.12", "next_site_eV": 1.46, "neighbours_there_Å": "O 1.86, O 1.86, O 1.97, O 1.98, O 2.22", "guest_moves_Å": 3.3, "film's_largest_move_Å": 1.7, "lesser_sites_passed": 7}, {"top_eV": 3.81, "neighbours_at_the_top_Å": "O 1.90, O 2.02, O 2.08, O 2.10, O 2.29, Ti 2.54", "next_site_eV": 2.44, "neighbours_there_Å": "O 1.85, O 1.93, O 1.96, O 2.00, O 2.27, Ti 2.49", "guest_moves_Å": 1.4, "film's_largest_move_Å": 2.7, "lesser_sites_passed": 2}, {"top_eV": 3.43, "neighbours_at_the_top_Å": "O 1.87, O 1.91, O 1.92, O 2.07", "next_site_eV": 2.65, "neighbours_there_Å": "O 2.00, O 2.02, O 2.06, O 2.08, O 2.12", "guest_moves_Å": 1.3, "film's_largest_move_Å": 0.7}, {"top_eV": 4.15, "neighbours_at_the_top_Å": "O 1.92, O 1.92, O 2.12, O 2.17, O 2.56", "next_site_eV": 3.6, "neighbours_there_Å": "O 1.92, O 2.07, O 2.08, O 2.15, O 2.28", "guest_moves_Å": 2.6, "film's_largest_move_Å": 1.3, "lesser_sites_passed": 4}, {"top_eV": 4.37, "top_is": "the highest point of a pull or a band, as no saddle converged", "neighbours_at_the_top_Å": "O 1.93, O 2.06, O 2.12, O 2.21, O 2.43", "next_site_eV": 3.89, "neighbours_there_Å": "O 1.94, O 2.08, O 2.10, O 2.29, Ti 2.61, O 2.76", "guest_moves_Å": 0.5, "film's_largest_move_Å": 0.5}, {"top_eV": 5.1, "top_is": "the highest point of a pull or a band, as no saddle converged", "neighbours_at_the_top_Å": "O 1.99, O 2.01, O 2.04, O 2.20, Ti 2.60, O 2.76", "next_site_eV": 3.26, "neighbours_there_Å": "O 1.93, O 1.97, O 2.10, O 2.12, O 2.26, O 2.27", "guest_moves_Å": 3.8, "film's_largest_move_Å": 3.4, "lesser_sites_passed": 5}], "film's_bonds_changed_at_the_end": {"broken": {"Ti–O": 6}, "made": {"Si–O": 1, "Ti–O": 10}}, "lasting_change_in_the_film_eV": 2.11}}, "cell 2": {"search": "285 pulls and 19 bands met 196 sites and 22 converged saddles, in 14,847 force calls, of which the last 5,171 gained little or nothing.", "barrier_eV": {"r²SCAN": 3.06, "r²SCAN+rVV10": 3.03, "PBEsol": 3.19, "HSE06": 3.26, "DD-PBE0": 3.16}, "r²SCAN": {"lowest_site": {"film's_bonds_changed": {"broken": {"Ti–O": 2}, "made": {"Ti–O": 2}}, "neighbours_Å": "O 1.93, O 1.97, O 1.98, O 2.12, Ti 2.39", "guest's_Bader_charge_e": 1.31, "cell's_moment_μB": 0, "highest_filled_level": {"over_the_film's_valence_edge_eV": 2.84, "share_on_the_guest": 0.37}, "film's_strain_energy_eV": 8.63, "atoms_within_3.6_Å_of_the_guest_xyz": "O 0.02 -1.83 0.61; O 1.70 0.97 0.20; O -0.73 1.83 0.09; O -2.04 -0.55 0.17; Ti 0.49 -0.32 -2.32; Si -1.59 -2.01 0.80; Ti 0.72 2.45 -1.22; Ti -2.35 -0.20 -1.74; O 1.74 -1.73 -2.10; Si 2.81 1.02 1.42; O -1.18 -0.59 -3.05; O 2.04 0.39 2.69; Si -0.97 3.12 1.05; O 1.00 1.58 -2.88"}, "highest_top": {"distance_from_the_lowest_site_Å": 3.5, "film's_bonds_changed_since_then": {"broken": {"Ti–O": 2}, "made": {"Ti–O": 4}}, "neighbours_Å": "O 1.95, O 1.97, O 2.09, Ti 2.65, O 2.83", "guest's_Bader_charge_e": 1.15, "cell's_moment_μB": 0.0, "guest's_Hirshfeld_moment_μB": 0.03, "film's_strain_energy_eV": 4.89, "atoms_within_3.6_Å_of_the_guest_xyz": "O -1.26 0.35 1.45; O 1.86 -0.49 -0.43; O -1.26 -1.62 -0.39; Ti 1.90 -0.40 1.81; Ti -2.75 -0.36 0.25; O -0.58 2.77 0.13; Si -0.56 0.66 2.92; O 0.60 -0.45 3.11; Si 2.96 -1.45 -1.25; Si -1.27 -3.21 -0.88; Ti -2.27 2.66 -0.70"}, "hops": [{"top_eV": 2.25, "top_is": "the highest point of a pull or a band, as no saddle converged", "neighbours_at_the_top_Å": "O 1.90, O 1.93, O 2.17, Ti 2.34", "next_site_eV": 0.99, "neighbours_there_Å": "O 1.86, O 1.91, O 1.99, Ti 2.28", "guest_moves_Å": 1.6, "film's_largest_move_Å": 0.4}, {"top_eV": 3.06, "neighbours_at_the_top_Å": "O 1.95, O 1.97, O 2.09, Ti 2.65, O 2.83", "next_site_eV": 2.08, "neighbours_there_Å": "O 1.89, O 1.89, O 2.00, Ti 2.64", "guest_moves_Å": 3.1, "film's_largest_move_Å": 1.5, "lesser_sites_passed": 5}, {"top_eV": 2.48, "neighbours_at_the_top_Å": "O 1.78, O 1.96, O 2.86", "next_site_eV": 2.46, "neighbours_there_Å": "O 1.78, O 1.93, O 2.10", "guest_moves_Å": 2.1, "film's_largest_move_Å": 1.3, "lesser_sites_passed": 1}, {"top_eV": 2.57, "neighbours_at_the_top_Å": "O 1.78, O 2.10, O 2.18, O 2.51", "next_site_eV": 1.88, "neighbours_there_Å": "O 1.79, O 1.83, O 1.90", "guest_moves_Å": 1.0, "film's_largest_move_Å": 1.1}, {"top_eV": 2.61, "neighbours_at_the_top_Å": "O 1.84, O 1.94, Ti 2.37, O 2.79", "next_site_eV": 1.49, "neighbours_there_Å": "O 1.99, O 1.99, O 2.03, Ti 2.44, Ti 2.64", "guest_moves_Å": 2.6, "film's_largest_move_Å": 2.4, "lesser_sites_passed": 2}, {"top_eV": 2.45, "neighbours_at_the_top_Å": "O 1.96, O 2.07, O 2.13, O 2.45, O 2.51, Ti 2.55", "next_site_eV": 2.38, "neighbours_there_Å": "O 1.96, O 2.11, O 2.17, O 2.17, Ti 2.60, O 2.67", "guest_moves_Å": 2.2, "film's_largest_move_Å": 1.1, "lesser_sites_passed": 1}], "film's_bonds_changed_at_the_end": {"made": {"Ti–O": 2}}, "lasting_change_in_the_film_eV": 0.0}}}, "doubts": ["Some of these results are doubtful; see the notes after them."], "notes_on_the_results": {"doubts": ["At the lowest site in cell 1, in r²SCAN, r²SCAN+rVV10, PBEsol, HSE06 and DD-PBE0, an electron lies in the film, away from the guest.", "At the lowest site in cell 1, the state in HSE06 and DD-PBE0 has a moment of about 0 μB, but the structure was found with 2.", "At the lowest site in cell 1, the program questions the state or energy in DD-PBE0 (changed_orbitals).", "At the highest top in cell 1, in r²SCAN, r²SCAN+rVV10, PBEsol and HSE06, an electron lies in the film, away from the guest.", "The highest top in cell 1 is the highest point of a pull or a band, as no saddle converged, so it's rough.", "In cell 1 the guest leaves the film damaged, so a lower way probably exists, which may be a collective one.", "At the highest top in cell 2, in DD-PBE0, an electron lies in the film, away from the guest.", "At the highest top in cell 2, the state in DD-PBE0 has a moment of about 2 μB, but the structure was found with 0.", "In cell 2 the single points put the barrier far from the search's own, so an electronic state probably differs."]}, "run_times": ["further relaxations at one charge, in r²SCAN at the searches' cutoff, in our DFT code, 2 runs (109 atoms): 164 to 241 s each on one H100.", "a stretch of the search for hops, in r²SCAN at the searches' cutoff, in our DFT code, 4 runs (109 atoms): 556 to 2,559 s each on one H100.", "searches for saddles and their ends with a learned potential, and not DFT, 4 runs (109 atoms): 220 to 569 s each on one shared H100.", "saddles from proposed paths, in r²SCAN at the searches' cutoff, in our DFT code (109 atoms): 506 s on one H100.", "bands that could complete a lower chain, in r²SCAN at the searches' cutoff, in our DFT code, 2 runs (109 atoms): 126 to 235 s each on one H100.", "single points in r²SCAN, with the search for lower states, in our DFT code, 7 runs (108 to 109 atoms): 276 to 3,842 s each on 8 vCPUs (AMD EPYC 9755).", "single points in r²SCAN, then r²SCAN+rVV10, then PBEsol, with the search for lower states, in our DFT code, 4 runs (109 atoms): 417 to 1,475 s each on 8 vCPUs (AMD EPYC 9755).", "single points in HSE06, then DD-PBE0, with the search for lower states, in our DFT code, 4 runs (109 atoms): 61 to 122 s each on one H100.", "relaxations of the film with the guest taken out, in r²SCAN at the searches' cutoff, in our DFT code, 2 runs (108 atoms): 549 to 601 s each on 4 vCPUs (AMD EPYC 9755)."]}